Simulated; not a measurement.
{"guest": "Br", "face": "RhAl(110)", "about": "Br in place of Rh, from the face inwards. That bears on whether it gathers at the face of a growing film of RhAl, or is buried in it. The face was cut from the crystal with a = 2.99 Å, with Al and Rh outermost.", "method": "Plane-wave PAW DFT in VASP 6.6.1, with its usual datasets at 450 eV. rev-vdW-DF2 made the structures, from the proposals of the learned potential PET-MAD. RPBE, BEEF-vdW and r²SCAN+rVV10 are single points on those, with all lengths scaled to each one's own lattice. The face is an ideal one, in a small cell with no other defect, and energies are electronic unless they say otherwise. The slab is Al36Rh36, 10.7 Å thick with its lowest 24 atoms held, in a cell of 0.76 nm² by 24.1 Å. Its k-mesh is 3×3 for structures and 4×4 shifted for energies, which are extrapolated from a Gaussian smearing of 0.2 eV, and have a dipole correction. The slab's runs have no spin, and each state was tested for a magnet from one start in rev-vdW-DF2. Against rev-vdW-DF2's, lengths are +1.1% in RPBE, +0.7% in BEEF-vdW, -0.5% in r²SCAN+rVV10. The guest is counted from HBr less ½ H2, in the gas, and the atom that it replaces from solid Rh, which needn't be in equilibrium with this compound.", "search": "One Rh atom was replaced in each of 3 of its planes. At each site, PET-MAD relaxed 32 starts up to 1.5 Å off the site, and DFT the lowest one or two that stayed within 2.4 Å of it and left the other atoms on theirs. Any structure in which whole planes of the film had slid was set aside, even if lower, since these values are for the unfaulted film. The guest may be lower between the atoms, on top of the face, or where a neighbour has filled the site, none of which is sought here, and nor is any barrier.", "known_errors": ["Our check against measurements, mostly quoted ones, had only lone atoms in pure metals, with no halogen and only two on a lattice site. It added the interstitials' zero-point energies. For the deepest H's energy against the enthalpy of solution in the bulk, in 14 cases (H), rev-vdW-DF2 was off by a mean 0.11 eV (24% of their mean size), and by 21% in the changes between them, which met our mark. The first figure is 42% in RPBE, 52% in BEEF-vdW and 23% in r²SCAN+rVV10. For the face's state against the deepest, beside the enthalpy of segregation, in 15 cases (C, S, Si and H), rev-vdW-DF2 was off by a mean 0.29 eV (23% of their mean size), and by 56% in the changes between them, which missed our mark. The first figure is 25% in RPBE, 25% in BEEF-vdW and 30% in r²SCAN+rVV10. Those on a lattice site were off by 0.70 eV (50%) and 0.75 eV (79%), against measurements that we had marked beforehand as weak.", "In random samples, the differences between a case's states and tops moved by a mean 0.01 eV (1% of their mean size) and at most 0.10 eV, in 174 cases, with two more k-points each way in rev-vdW-DF2. Lone atoms' formation energies then moved by a mean 0.01 eV (1% of their mean size) and at most 0.14 eV, in 171 cases. The Bader charges' grid wasn't tested.", "Our DFT code, a second code with its own datasets, differed on the energies between states and tops by a mean 0.02 eV (1% of their mean size) and at most 0.14 eV, in 122 cases, and in r²SCAN+rVV10 by a mean 0.02 eV (1% of their mean size) and at most 0.15 eV, in 122 cases. It didn't repeat the formation energies.", "On lattice sites, a larger slab moved those differences in rev-vdW-DF2 by a mean 0.11 eV (13% of their mean size) and at most 0.53 eV, in 18 cases, and the formation energies by a mean 0.09 eV (5% of their mean size) and at most 0.59 eV, in 20 cases.", "Between the atoms, a larger slab moved those differences in rev-vdW-DF2 by a mean 0.08 eV (4% of their mean size) and at most 0.37 eV, in 9 cases, and the formation energies by a mean 0.05 eV (4% of their mean size) and at most 0.20 eV, in 9 cases.", "With three times the starts, on the same potential, 1 of 119 states and 1 of 15 tops were new or over 0.05 eV lower."], "sites": [{"site_under_the_outermost_atoms_Å": 0.2, "outcome": "No minimum was found with the guest on that site. DFT's starts ended 3 with the guest over 2.4 Å from the site."}, {"site_under_the_outermost_atoms_Å": 2.3, "the_guest_lies": "in the site", "formation_energy_eV": {"rev-vdW-DF2": 4.64, "RPBE": 5.37, "BEEF-vdW": 5.11, "r²SCAN+rVV10": 5.43, "range": "0.79 eV, 15% of their mean size", "signs": "agree"}, "energy_over_that_at_4.3_Å_eV": {"rev-vdW-DF2": -1.17, "RPBE": -1.03, "BEEF-vdW": -1.06, "r²SCAN+rVV10": -1.23, "range": "0.20 eV, 18% of their mean size", "signs": "agree"}, "in_rev-vdW-DF2": {"move_off_the_site_Å": 0.64, "height_over_the_clean_face's_outermost_atoms_Å": -1.62, "nearest_neighbours_Å": {"Rh": [2.62, 2.62, 3.02, 3.05], "Al": [2.72, 2.73, 2.73, 2.74, 2.74, 2.75, 3.07, 3.08]}, "bader_charge_e": -0.77, "largest_move_of_a_film_atom_Å": 0.58, "it_and_its_neighbours_Å": "Br 0.00 0.00 -1.62; Rh 2.03 0.70 -0.11; Rh -2.02 -0.72 -0.11; Al 1.55 2.17 -2.17; Al -0.55 1.57 0.55; Al -1.54 -2.19 -2.17; Al 0.56 -1.59 0.54; Al -2.59 0.71 -2.17; Al 2.59 -0.73 -2.17; Rh -0.98 2.79 -2.24; Rh 0.99 -2.82 -2.24; Al -0.49 1.38 -4.31; Al 0.50 -1.40 -4.31"}}, {"site_under_the_outermost_atoms_Å": 4.3, "the_guest_lies": "in the site", "formation_energy_eV": {"rev-vdW-DF2": 5.81, "RPBE": 6.4, "BEEF-vdW": 6.16, "r²SCAN+rVV10": 6.66, "range": "0.85 eV, 14% of their mean size", "signs": "agree"}, "in_rev-vdW-DF2": {"move_off_the_site_Å": 0.39, "height_over_the_clean_face's_outermost_atoms_Å": -3.95, "nearest_neighbours_Å": {"Al": [2.61, 2.61, 2.71, 2.71, 2.73, 2.73, 2.93, 2.94], "Rh": [2.75, 2.75, 2.99, 3.01]}, "bader_charge_e": -0.87, "largest_move_of_a_film_atom_Å": 0.3, "it_and_its_neighbours_Å": "Br 0.00 0.00 -3.95; Al -0.54 1.53 -1.91; Al 0.54 -1.55 -1.92; Al 1.54 2.19 -4.30; Al -1.54 -2.20 -4.30; Al -2.61 0.73 -4.30; Al 2.61 -0.74 -4.30; Rh 2.00 0.70 -2.20; Rh -2.00 -0.71 -2.20; Al -0.50 1.41 -6.47; Al 0.51 -1.42 -6.47; Rh -1.00 2.80 -4.29; Rh 1.00 -2.81 -4.29"}}], "doubts": ["Some of these results are doubtful; see the notes after them."], "notes_on_the_results": {"doubts": ["The state at 2.3 Å isn't the lowest that was found. A structure with the guest over 2.4 Å from the site lies 4.13 eV lower, in rev-vdW-DF2 on the structures' mesh, and such structures weren't sought for themselves."]}, "run_times": ["rev-vdW-DF2 single points on a crystal at several volumes in VASP, 2 runs (1 to 2 atoms): 361 to 419 s each on 16 vCPUs (AMD EPYC).", "RPBE single points on a crystal at several volumes in VASP, 2 runs (1 to 2 atoms): 27 to 28 s each on 16 vCPUs (AMD EPYC, Intel Xeon).", "BEEF-vdW single points on a crystal at several volumes in VASP, 2 runs (1 to 2 atoms): 242 to 402 s each on 16 vCPUs (AMD EPYC, Intel Xeon).", "r²SCAN+rVV10 single points on a crystal at several volumes in VASP, 2 runs (1 to 2 atoms): 82 to 111 s each on 16 vCPUs (AMD EPYC).", "a search with the learned potential PET-MAD, 4 runs (72 atoms): 47 to 77 s each on 16 vCPUs (AMD EPYC, Intel Xeon).", "rev-vdW-DF2 relaxation of a slab in VASP, with the learned potential PET-MAD choosing the steps, 8 runs (72 atoms): 672 to 2,384 s each on 16 vCPUs (AMD EPYC, Intel Xeon).", "rev-vdW-DF2 single point on a slab in VASP, with Bader's charges by critic2, 3 runs (72 atoms): 408 to 793 s each on 16 vCPUs (AMD EPYC).", "RPBE, BEEF-vdW and r²SCAN+rVV10 single points on a slab in VASP, 3 runs (72 atoms): 1,978 to 6,854 s each on 16 vCPUs (AMD EPYC, Intel Xeon).", "rev-vdW-DF2 test for spin in VASP, 3 runs (72 atoms): 2,005 to 11,337 s each on 16 vCPUs (AMD EPYC).", "rev-vdW-DF2 relaxation of a molecule, and its single points in four functionals, in VASP, 2 runs (2 atoms): 132 to 145 s each on 16 vCPUs (AMD EPYC)."]}